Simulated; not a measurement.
{"formula": "K3Nd(C2O4)3·3H2O", "space_group": "P-1", "property": "Bader charges", "method": {"name": "r²SCAN+rVV10, with Bader's analysis of the density", "program": "our DFT code", "known_error": "In our tests on ten compounds of lanthanides with 4f in the core, our DFT code's charge on the lanthanide was 0.03 to 0.08 e higher than VASP's, and no other element's differed by more."}, "notes": ["A Bader charge is not an oxidation state: in a salt it's usually smaller, and in an alloy it also counts how the atoms share the space.", "Our own script averages the atoms' charges, and gives any maximum of the density on a bond between two like atoms of a non-metal or metalloid to those atoms.", "The remaining notes are on the crystal's structure and ground state.", "Nd is calculated as trivalent, with its 4f electrons held in the core, so their moment and levels are left out. Its PAW file is pslibrary's, regenerated with an added f projector that was set by agreement with VASP.", "The gap in r²SCAN+rVV10 is usually too narrow, but the 4f levels that are left out, above all Pr's and Tb's, can really lie inside a wide gap, and make the real one narrower still."], "values": {"mean_charges_e": {"K": 0.89, "Nd": 2.32, "H": 0.62, "C": 1.74, "O": -1.28}, "mean_basin_volumes_Å3": {"K": 19.6, "Nd": 15.5, "H": 1.9, "C": 5.0, "O": 16.6}}, "structure": {"cell": {"a": 8.405, "b": 9.261, "c": 9.626, "alpha": 97.77, "beta": 90, "gamma": 95.8}, "sites": [["K", "2i", 0.0472, 0.3137, 0.387], ["K", "2i", 0.2932, 0.1385, 0.1105], ["K", "2i", 0.3438, 0.7905, 0.3027], ["Nd", "2i", 0.2317, 0.3544, 0.7732], ["H", "2i", 0.1383, 0.8557, 0.9747], ["H", "2i", 0.2731, 0.101, 0.5289], ["H", "2i", 0.2728, 0.7616, 0.9967], ["H", "2i", 0.3775, 0.2363, 0.4933], ["H", "2i", 0.3764, 0.0103, 0.7964], ["H", "2i", 0.4289, 0.8859, 0.6898], ["C", "2i", 0.0353, 0.4594, 0.0568], ["C", "2i", 0.0356, 0.9281, 0.3215], ["C", "2i", 0.0696, 0.0194, 0.7912], ["C", "2i", 0.3259, 0.6183, 0.5985], ["C", "2i", 0.4701, 0.5769, -0.0005], ["C", "2i", 0.4929, 0.5806, 0.6474], ["O", "2i", 0.0005, 0.798, 0.3466], ["O", "2i", 0.0084, 0.5068, 0.8192], ["O", "2i", 0.026, 0.9005, 0.8328], ["O", "2i", 0.1302, 0.367, 0.0171], ["O", "2i", 0.1476, 0.0161, 0.375], ["O", "2i", 0.1938, 0.1036, 0.8324], ["O", "2i", 0.2139, 0.5142, 0.5906], ["O", "2i", 0.2136, 0.8374, 0.0466], ["O", "2i", 0.3112, 0.7442, 0.573], ["O", "2i", 0.3404, 0.1863, 0.5738], ["O", "2i", 0.3516, 0.5849, 0.9232], ["O", "2i", 0.3904, 0.3244, 0.3506], ["O", "2i", 0.4554, 0.3163, 0.925], ["O", "2i", 0.4707, 0.9642, 0.7631], ["O", "2i", 0.4954, 0.4544, 0.682]], "relaxed_in": "r²SCAN+rVV10", "starting_structure": "a calculated one from the Materials Project"}, "ground_state": {"method": "r²SCAN+rVV10", "program": "our DFT code", "energy_above_hull_meV_per_atom": 54, "magnetic_order_without_4f_moments": "none"}, "run_times": {"this_property": ["Our DFT code, r²SCAN+rVV10 single point with Bader charges (62 atoms, 60 k-points): 55 s on 16 vCPUs (AMD EPYC)."]}}